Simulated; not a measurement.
{"formula": "Ca2ZrSe4", "space_group": "Pbam", "property": "lattice thermal conductivity", "of": {"temperature_K": 600}, "method": {"name": "the phonons' Boltzmann equation with three-phonon, four-phonon and isotope scattering, and wave-like tunnelling between branches, on forces from r²SCAN+rVV10", "program": "The DFT code, phono3py 4.13 and FourPhonon 1.3, with our own scripts for the force constants", "known_error": "In our tests near 300 K, some in PBEsol, crystals that were too anharmonic for this method or had imaginary modes came out at 0.3 to 4 times the measured value."}, "notes": ["The crystal is taken as perfectly ordered, and any mixing of its elements on one kind of site, as in a solid solution, would usually lower the conductivity, and greatly if their masses differ widely.", "An element's sites are numbered in the order in which the structure lists them.", "Wavevectors q are in the reciprocal axes of the conventional cell.", "The remaining notes are on the crystal's structure and ground state.", "The gap in r²SCAN+rVV10 is typically 20 to 30% too narrow, by our tests."], "caution": "Some of these results are doubtful; see the notes after them.", "values": {"conductivity_W_per_m_K": null}, "structure": {"cell": {"a": 7.302, "b": 12.232, "c": 4.029}, "sites": [["Ca", "4g", 0.0992, 0.3171, 0], ["Zr", "2b", 0, 0, 0.5], ["Se", "4g", 0.2413, 0.046, 0], ["Se", "4h", 0.118, 0.794, 0.5]], "relaxed_in": "r²SCAN+rVV10", "starting_structure": "a calculated one from the Alexandria database"}, "ground_state": {"method": "r²SCAN+rVV10", "program": "dft", "energy_above_hull_meV_per_atom": 53, "magnetic_order": "none"}, "notes_on_the_results": {"notes": ["The conductivity isn't settled, since at 600 K the calculated widths of its phonons are on average 13.3% of their frequencies, and we trust this perturbation theory only up to 8%. The fitted force constants give no imaginary phonon.", "The solution itself came to 0.88 W/(m K), as a mean over directions. That and the figures below may be far off, and count as no values. In our tests, crystals that were too anharmonic mostly came out at 0.4 to 0.9 times their measured conductivities, but CuI at 4 times. The force constants were fitted to the forces in 100 randomly displaced supercells, with Born charges found by perturbation theory with r²SCAN.", "By direction, the solution came to 0.76 W/(m K) along a, 0.55 along b and 1.34 along c.", "The heat capacity is 1.59 MJ/(m³ K). In displacements as large as classical thermal motion's, the cubic forces are 28% of the harmonic ones. The strongest bonds set that figure, which says little of a loosely held atom. Over all the modes, most of which carry little heat, the phonons' widths are on average 13.3% of their frequencies. Four-phonon collisions make 26% of the scattering of those that carry the heat.", "Half of the heat is carried by phonons below 50 cm⁻¹, and nine tenths below 161, in a spectrum that reaches 270. Half is carried by free paths of over 2.6 nm, in modes that hold 1.8% of the heat capacity. Half is carried by phonons that are faster than 2.1 km/s, and half by those that live longer than 1.3 ps. These medians follow whichever modes still carry the heat, so more scattering can raise them. Those figures are of the mean over directions. In the worst one, half of the heat is carried by modes that hold 0.47% of the heat capacity, and the carriers' velocities have a median component that way of 1.4 km/s, and their lifetimes a median of 1.9 ps. In the best, those are 1.1%, 1.8 km/s and 1.4 ps.", "By frequency, in steps of 25 cm⁻¹ from zero, the shares of the heat are 23, 27, 16, 11, 8, 4, 2, 2 and 3%, with 4% above 225. By branch, counted from the lowest at each wavevector, the first 6 carry 17, 21, 11, 7, 5 and 5%, and the other 36 together 35%.", "These are the 8 modes with the largest shares of the heat on this mesh of 525 wavevectors, each with its number of equivalent wavevectors, its frequency, speed and lifetime, and their joint share: branch 2 at q = (0, 0, 1/15), ×2, 15 cm⁻¹, 2.7 km/s, 67 ps, 6.8%; branch 2 at q = (1/7, 0, 1/15), ×4, 23 cm⁻¹, 2.5 km/s, 11 ps, 2.0%; branch 3 at q = (0, 0, 1/15), ×2, 26 cm⁻¹, 4.7 km/s, 6.0 ps, 1.9%; branch 1 at q = (1/7, 0, 1/15), ×4, 22 cm⁻¹, 2.5 km/s, 10 ps, 1.7%; branch 1 at q = (1/7, 1/5, 1/15), ×8, 21 cm⁻¹, 2.2 km/s, 6.8 ps, 1.6%; branch 1 at q = (0, 0, 1/15), ×2, 14 cm⁻¹, 2.5 km/s, 18 ps, 1.6%; branch 1 at q = (0, 1/5, 1/15), ×4, 17 cm⁻¹, 2.0 km/s, 14 ps, 1.5%; branch 2 at q = (0, 1/5, 1/15), ×4, 20 cm⁻¹, 2.5 km/s, 9.6 ps, 1.5%. The modes nearest Γ also stand for the longer waves that the mesh misses, so their shares, and those of the lowest frequencies, depend on the mesh. The four-phonon rates are sampled at random, so the lifetime and share of a mode that is scattered mostly that way can be far off.", "It would be 29% higher without four-phonon scattering, the same with one isotope of each element, and 1% lower by relaxation times, which treat every collision as resisting the flow. Tunnelling between modes gives 40% of it, or 0.35 W/(m K), which is left out of the shares of the heat above. Our own correction for the longest sound waves, which phono3py's mesh samples poorly, gives 7% of the conductivity. In grains of 100 nm, whose walls scatter every phonon, it is 0.82 W/(m K), or 93% as much. That includes 0.35 W/(m K) of tunnelling, which was calculated again with the walls' scattering added to the modes' widths. Of the heat in those grains, tunnelling aside, half is carried below 57 cm⁻¹ and nine tenths below 181, and the lowest three branches carry 42%. With tunnelling, the conductivity within such a grain is 0.73 W/(m K) along a, 0.52 along b and 1.20 along c. Tunnelling isn't calculated again for the mean values without four-phonon scattering and with one isotope of each element, but is held at 0.35 W/(m K).", "By the fitted force constants, the lowest optical mode at Γ is 31 cm⁻¹, moving the atoms mostly along c, with 83% of its kinetic energy on Zr and 17% on Se (17% on Se1); and the lowest mode of the waves that double the cell, at q = (1/2, 1/2, 0), is 24 cm⁻¹, moving the atoms mostly along c, with 86% of its kinetic energy on Zr and 14% on Se (14% on Se1). Under 40 cm⁻¹ the fit can be off by tens of cm⁻¹, and can hide a weak instability. A mode can be low because its atoms are heavy, so these shares needn't show which atom is held most loosely.", "At 600 K its phonons are strongly damped. Heat then also shifts their frequencies, which is left out, and can change the value by a third or more.", "A separate calculation of its harmonic spectrum, by frozen waves, found no imaginary mode at its own wavevectors."]}, "run_times": {"this_property": ["Drawing of randomly displaced supercells: 1 s on 4 vCPUs (AMD EPYC).", "r²SCAN+rVV10 single point, 104 runs: from 11 s (42 atoms, 2×2×2 k-mesh) to 59 s (70 atoms, 16 k-points) on 16 vCPUs (AMD EPYC), summing to 41 min.", "r²SCAN DFPT permittivity and Born charges with their ground state (14 atoms, 72 k-points, further k-points of its own for the field's response): 98 s on 16 vCPUs (AMD EPYC).", "phono3py and FourPhonon, phonon Boltzmann transport with three-phonon scattering and randomly sampled four-phonon processes, after a fit of force constants to given forces (14 atoms, 525 three-phonon q-points): 3.3 min on 16 vCPUs (AMD EPYC).", "Together these used 12 vCPU-hours."]}}